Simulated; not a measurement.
{"material": "amorphous Ni₅₂Hf₃₅Al₁₃", "nominal_atomic_percent": {"Al": 13.0, "Hf": 35.0, "Ni": 52.0}, "how_its_cells_were_made": "The learned potential PET-MAD-S 1.6 cooled 6 melts of about 100 atoms (starting temperature 2400 to 2700 K) at 26 to 29 K/ps, with its pressure corrected to DFT's, to 45% of their starting temperature, and then to 300 K in a few ps. VASP, in r²SCAN at one k-point, without spin, then relaxed each glass's atoms and volume at 0 K. So fast a quench leaves more disorder than a real glass has, and the composition may really crystallise or unmix.", "cell": "Number 1 of 6. One cell's values scatter about the glass's.", "atoms_in_the_cell": {"Al": 12, "Hf": 34, "Ni": 50}, "structure": {"method": "A learned potential's quench, relaxed in r²SCAN by VASP.", "cubic_cell_side_angstrom": 11.235, "positions_angstrom": {"Al": [[8.54, 2.96, 10.33], [9.27, 10.86, 7.35], [8.52, 2.06, 1.72], [10.11, 2.2, 8.19], [2.73, 10.69, 7.99], [8.14, 4.59, 5.66], [7.43, 11.02, 5.21], [6.22, 7.97, 8.12], [2.44, 7.97, 10.72], [8.6, 7.73, 1.78], [2.27, 9.06, 4.01], [1.57, 3.34, 4.99]], "Hf": [[9.16, 10.52, 2.26], [6.55, 2.36, 4.31], [10.02, 3.78, 3.6], [5.78, 2.9, 9.5], [4.08, 4.21, 3.35], [5.77, 10.82, 8.15], [11.02, 8.68, 0.43], [5.57, 2.35, 1.27], [2.48, 10.19, 1.31], [7.13, 0.31, 10.97], [3.75, 8.26, 6.35], [6.1, 6.62, 5.27], [8.71, 8.03, 6.45], [1.42, 5.79, 3.73], [10.09, 0.1, 10.19], [1.69, 2.71, 7.75], [8.69, 7.35, 9.59], [0.55, 9.67, 6.32], [2.15, 6.19, 8.33], [10.79, 1.17, 5.45], [8.2, 4.93, 1.25], [5.23, 9.55, 3.53], [4.8, 6.13, 10.18], [3.71, 0.74, 10.28], [0.96, 5.72, 0.48], [5.9, 6.82, 2.34], [9.88, 5.12, 8.05], [5.34, 9.14, 10.72], [2.02, 0.97, 3.58], [5.33, 4.02, 6.73], [10.55, 8.07, 3.8], [4.42, 0.18, 5.62], [11.09, 2.87, 0.6], [3.04, 3.7, 11.16]], "Ni": [[8.41, 6.27, 3.8], [4.89, 11.01, 1.24], [3.86, 8.62, 8.85], [0.47, 0.27, 0.91], [7.85, 9.74, 8.88], [5.56, 4.77, 0.87], [1.62, 7.73, 2.0], [1.46, 8.63, 8.41], [3.8, 2.53, 5.32], [7.71, 8.71, 3.97], [10.29, 5.96, 5.28], [9.91, 5.1, 10.63], [10.51, 3.56, 6.16], [3.77, 7.1, 3.82], [0.78, 4.22, 9.59], [7.29, 5.06, 9.98], [2.03, 0.84, 6.12], [6.31, 1.68, 6.86], [3.98, 8.26, 1.57], [0.95, 5.12, 6.48], [8.5, 2.12, 6.19], [8.54, 9.33, 11.13], [7.31, 5.9, 7.58], [9.64, 10.15, 4.95], [6.73, 4.57, 3.36], [6.15, 9.22, 5.98], [7.8, 3.5, 8.0], [0.39, 0.31, 8.08], [10.99, 7.27, 7.25], [8.79, 1.23, 3.92], [0.07, 6.96, 9.65], [10.4, 9.17, 8.83], [7.91, 1.19, 8.68], [4.65, 6.25, 7.63], [10.85, 1.44, 2.76], [2.95, 1.62, 1.33], [3.31, 5.37, 5.69], [6.77, 9.33, 1.56], [1.2, 1.6, 10.09], [6.82, 0.39, 2.59], [0.42, 10.25, 3.04], [3.33, 5.91, 1.51], [3.65, 4.11, 8.71], [1.48, 3.52, 2.48], [1.47, 7.35, 5.67], [4.48, 1.09, 3.27], [1.41, 10.3, 10.11], [10.46, 6.04, 2.21], [6.94, 7.13, 0.09], [4.05, 1.67, 7.82]]}}, "density": {"method": "The volume that VASP's r²SCAN gave after the learned potential's quench.", "known_error": "Against 31 measured amorphous metals it was 3% high on average, and its root-mean-square error in a change was 9%.", "g_per_cm3": 10.9}, "resistivity": {"method": "Calculated by the Kubo–Greenwood formula, in r²SCAN without spin, by our plane-wave PAW DFT code, at 500 eV on a shifted 3×3×3 mesh. The formula's delta function is broadened to a half-width of 0.1 eV at 1/e of its height. The conductivity is averaged over the axes. The structure is VASP's relaxed one, with no thermal motion, so the temperature enters only by the Fermi function. Spin–orbit coupling, localisation beyond the cell, and a real sample's impurities, voids and surfaces are left out.", "known_error": "It narrowly missed our bar on 93 measured amorphous metals with under 40% of Mn, Fe and Co. It was about 10% low on average, and the root-mean-square error of the logarithm was 26% (32% among films), against 53% for one constant. By a split made afterwards, the 71 that are based on transition metals give 21% against 28%, with 83% of clearly different pairs in the right order, where our bar is 85%. All ten that measure over 300 µΩ cm came out at 0.4 to 0.7 of that. Only one of the 93 held nitrogen, and none was a boride or phosphide of an early transition metal.", "cautions": ["Some of these results are doubtful; see the notes after them."], "at_300_k_microohm_cm": 176.0, "at_other_broadenings_microohm_cm": {"0.05 eV": 189.0, "0.2 eV": 179.0, "0.4 eV": 173.0}, "notes_on_the_results": {"cautions": ["In this cell, Bragg reflections are stronger than in most of our glasses, and such partial order can lower the resistivity.", "Among the checked alloys that were calculated at 100 to 200 µΩ cm, one constant did as well as this method (22%), so a small difference from another such alloy may not be real."]}}, "density_of_states": {"method": "Our sums over the same levels, in r²SCAN without spin, by our plane-wave PAW DFT code, each broadened by exp(−x²/s²) with s = 0.15 eV, and counting both spins.", "known_error": "It wasn't checked against measurements. A measured Sommerfeld coefficient is larger than the bare one, by the electrons' coupling to vibrations and spins.", "at_the_fermi_level_per_ev_and_atom": 0.61}, "run_times": ["r²SCAN ground state and Kubo–Greenwood sums in our DFT code (96 atoms): 341 s on 16 vCPUs (AMD EPYC)."]}